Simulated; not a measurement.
{"material": "amorphous Hf₅₄Al₄₆ oxynitride with 44% N", "family": "amorphous high-κ oxides", "design": {"base": "Hf", "second": "Al", "second_percent": 46, "third": null, "third_percent": 0, "fourth": null, "fourth_percent": 0, "nitrogen": 44}, "nominal_atomic_percent": {"Al": 18.77, "Hf": 22.03, "N": 26.05, "O": 33.15}, "method": "One cell of this glass, which learned potentials quenched from the melt and DFT then relaxed. One cell's values scatter about the glass's. Springs kept the hot anions from pairing. So fast a quench leaves more disorder than a real glass has, and the composition may really crystallise or unmix. VASP then calculated the cells in r²SCAN+rVV10 at one k-point, without spin. A cell counts as relaxed if no force is over 0.15 eV/Å. A learned potential proposes how the ions follow a strain or a field, and directions in which it slides are pinned. That can leave one cell's modulus a fifth too high. The moduli are Voigt's averages, an upper bound. Neighbours are counted within 1.32 times the cation's usual distance to its three nearest anions, and their means are over the cations. The mean bond length averages each kind of bond's median. The formation energy is from the elements' crystals and molecules, whose runs had their own cutoff and k-meshes, with no correction. The electrons' responses are plain r²SCAN's. The spectrum is of independent electrons on a finer mesh, with the empty bands raised by HSE06's shift. Tauc's line is fitted where α is 30,000 to 200,000 per cm, and no gap is given where it ends well below the cells' lowest transitions. The index is at 633 nm, from ε∞ in a finite field, with that spectrum's dispersion.", "check_against_measurements": {"summary": "Against measurements on dense films and bulk glasses of oxides and oxynitrides, this method's mean error, and its root-mean-square error in a change, were: density 1% low and 5% (45 cases); Young's modulus 18% low and 21% (29 cases); index 1% high and 3% (34 cases); dielectric constant κ 3% low and 37% (76 cases); Tauc gap 13% low and 23% (31 cases, and 1 with no value). Over amorphous materials of all sorts, they were 1% high and 2% for 50 bond lengths, and 1% high and 13% for 53 coordination numbers. No formation energy or thermal conductivity was compared.", "properties": {"density": {"bar": "met", "least_change_taken_as_resolved": "12%"}, "Young's modulus": {"bar": "missed, with an error in a change of 21% (23% among films), against a bar of 11% and 64% for predicting no change", "least_change_taken_as_resolved": "26%"}, "refractive index": {"bar": "missed, with an error in a change of 4.1% among films, against a bar of 3.5% and 19% for predicting no change", "least_change_taken_as_resolved": "7%"}, "dielectric constant κ": {"bar": "missed, with an error in a change of 37% (45% among films), against a bar of 15% and 90% for predicting no change", "least_change_taken_as_resolved": "57%"}, "Tauc gap": {"bar": "missed, with an error in a change of 23%, against a bar of 9% and 39% for predicting no change", "least_change_taken_as_resolved": "26%"}, "mean bond length": {"bar": "missed, with an error in a change of 2.7% among films, against a bar of 2% and 22% for predicting no change", "least_change_taken_as_resolved": "4%"}, "mean coordination number": {"bar": "missed, with an error in a change of 13% (15% among films), against a bar of 10% and 69% for predicting no change", "least_change_taken_as_resolved": "17%"}}}, "atoms_in_the_cell": {"Al": 18, "Hf": 22, "N": 26, "O": 32}, "density_g_per_cm3": 7.494, "youngs_modulus_gpa": 168.453, "mean_coordination": 5.175, "mean_bond_length_angstrom": 2.031, "formation_energy_ev_per_atom": -2.567, "static_dielectric_constant": 20.499, "refractive_index": 2.233, "tauc_gap_ev": 3.699, "bulk_modulus_gpa": 147.369, "shear_modulus_gpa": 64.32, "electronic_dielectric_constant": 4.754, "hse06_gap_between_levels_at_gamma_ev": 3.916, "failures": [], "structure_from_the_learned_potential": {"cubic_cell_side_angstrom": 10.551, "positions_angstrom": {"Al": [[4.995, 6.316, 2.876], [0.526, 8.376, 4.54], [5.57, 2.753, 7.918], [7.473, 7.448, 2.707], [9.475, 6.162, 4.856], [7.271, 9.257, 9.994], [3.437, 1.08, 1.365], [5.384, 0.98, 9.739], [8.144, 4.545, 7.658], [8.679, 2.198, 2.753], [10.292, 1.883, 7.093], [8.993, 5.198, 1.801], [6.932, 2.151, 5.176], [7.567, 0.3, 7.493], [0.939, 3.775, 5.708], [1.239, 10.499, 9.075], [3.175, 4.839, 6.907], [3.315, 0.043, 7.046]], "Hf": [[2.325, 6.138, 4.256], [6.512, 0.223, 2.46], [8.624, 1.335, 10.548], [8.239, 7.381, 7.221], [2.684, 2.434, 8.917], [6.105, 8.586, 5.121], [1.388, 1.36, 4.288], [4.696, 8.02, 7.982], [9.037, 10.154, 4.947], [0.745, 10.463, 1.42], [0.869, 3.513, 1.423], [1.637, 7.607, 7.335], [4.209, 3.39, 3.848], [6.146, 5.382, 5.664], [3.389, 5.457, 9.691], [3.239, 9.234, 3.971], [0.136, 4.501, 9.104], [1.543, 6.752, 1.502], [9.771, 7.346, 10.147], [5.818, 3.371, 0.932], [4.4, 8.435, 1.022], [6.755, 6.33, 10.397]], "N": [[5.759, 8.2, 9.717], [1.489, 4.172, 7.428], [0.322, 10.079, 3.883], [3.313, 6.471, 7.845], [1.281, 1.349, 7.931], [6.006, 3.515, 4.664], [10.483, 2.299, 5.311], [3.91, 5.244, 5.245], [8.309, 5.551, 6.113], [7.299, 2.042, 1.504], [2.337, 9.29, 8.108], [2.124, 7.931, 5.348], [6.258, 6.776, 4.148], [6.173, 7.188, 6.897], [4.309, 1.186, 8.198], [8.381, 5.878, 8.952], [9.708, 7.956, 5.686], [1.778, 1.814, 2.259], [7.844, 1.122, 4.047], [5.147, 9.606, 3.577], [10.462, 5.612, 0.658], [5.907, 7.246, 1.611], [7.161, 0.331, 9.224], [3.408, 7.308, 2.9], [1.943, 4.045, 10.19], [3.065, 7.136, 0.152]], "O": [[7.398, 4.789, 1.108], [0.506, 5.325, 5.003], [4.968, 10.511, 0.7], [6.467, 4.179, 7.385], [8.589, 8.544, 8.957], [7.754, 9.014, 3.66], [4.735, 1.799, 2.606], [8.288, 7.332, 0.956], [6.664, 1.654, 6.793], [9.37, 3.272, 7.874], [1.904, 4.916, 2.533], [0.404, 6.624, 8.614], [4.122, 2.291, 0.157], [2.823, 0.324, 5.294], [4.59, 9.357, 6.437], [9.967, 2.959, 10.425], [2.441, 3.093, 4.87], [2.78, 9.895, 2.095], [7.479, 9.463, 6.357], [7.665, 9.94, 1.041], [9.612, 3.692, 2.573], [4.045, 3.801, 8.058], [0.66, 7.248, 3.233], [4.74, 4.613, 2.347], [9.218, 0.492, 6.889], [9.706, 1.076, 1.82], [10.268, 0.038, 10.075], [8.732, 6.227, 3.231], [2.181, 0.583, 10.486], [6.299, 2.644, 9.583], [5.238, 5.036, 10.226], [0.528, 8.44, 0.768]]}}, "structure_relaxed_by_dft": {"cubic_cell_side_angstrom": 10.543, "positions_angstrom": {"Al": [[4.998, 6.325, 2.854], [0.525, 8.358, 4.544], [5.556, 2.748, 7.907], [7.468, 7.444, 2.705], [9.465, 6.159, 4.856], [7.255, 9.255, 9.986], [3.441, 1.085, 1.377], [5.385, 0.992, 9.736], [8.122, 4.53, 7.659], [8.683, 2.198, 2.748], [10.275, 1.883, 7.093], [8.99, 5.208, 1.802], [6.932, 2.16, 5.166], [7.554, 0.3, 7.477], [0.914, 3.778, 5.703], [1.231, 10.48, 9.061], [3.166, 4.825, 6.906], [3.316, 0.045, 7.03]], "Hf": [[2.33, 6.122, 4.265], [6.519, 0.212, 2.451], [8.618, 1.328, 10.537], [8.241, 7.365, 7.23], [2.675, 2.404, 8.938], [6.103, 8.589, 5.103], [1.375, 1.363, 4.294], [4.694, 8.02, 7.962], [9.034, 10.146, 4.949], [0.75, 10.451, 1.414], [0.875, 3.508, 1.424], [1.641, 7.592, 7.335], [4.184, 3.387, 3.834], [6.14, 5.375, 5.648], [3.395, 5.437, 9.676], [3.219, 9.233, 3.947], [0.105, 4.51, 9.092], [1.566, 6.735, 1.516], [9.783, 7.375, 10.174], [5.822, 3.372, 0.945], [4.399, 8.433, 0.991], [6.767, 6.319, 10.384]], "N": [[5.743, 8.19, 9.709], [1.459, 4.203, 7.418], [0.339, 10.063, 3.874], [3.317, 6.468, 7.836], [1.275, 1.344, 7.923], [5.987, 3.514, 4.642], [10.448, 2.3, 5.304], [3.916, 5.227, 5.254], [8.305, 5.532, 6.116], [7.305, 2.034, 1.497], [2.339, 9.285, 8.095], [2.134, 7.921, 5.349], [6.243, 6.78, 4.14], [6.176, 7.187, 6.891], [4.307, 1.18, 8.186], [8.398, 5.852, 8.952], [9.693, 7.944, 5.681], [1.805, 1.815, 2.27], [7.848, 1.122, 4.041], [5.129, 9.622, 3.586], [10.453, 5.61, 0.659], [5.915, 7.261, 1.602], [7.146, 0.332, 9.212], [3.4, 7.299, 2.896], [1.931, 4.048, 10.185], [3.063, 7.126, 0.138]], "O": [[7.396, 4.784, 1.111], [0.5, 5.325, 4.99], [4.98, 10.513, 0.699], [6.444, 4.178, 7.382], [8.556, 8.517, 8.966], [7.736, 9.021, 3.655], [4.746, 1.807, 2.596], [8.292, 7.307, 0.97], [6.648, 1.653, 6.78], [9.345, 3.255, 7.876], [1.912, 4.892, 2.538], [0.4, 6.653, 8.628], [4.111, 2.288, 0.158], [2.808, 0.326, 5.297], [4.587, 9.352, 6.414], [9.965, 2.945, 10.409], [2.424, 3.097, 4.884], [2.799, 9.892, 2.058], [7.484, 9.448, 6.353], [7.685, 9.931, 1.03], [9.607, 3.694, 2.564], [4.023, 3.792, 8.072], [0.672, 7.241, 3.234], [4.74, 4.623, 2.346], [9.211, 0.489, 6.889], [9.719, 1.084, 1.815], [10.258, 10.543, 10.064], [8.719, 6.223, 3.238], [2.167, 0.61, 10.467], [6.283, 2.646, 9.58], [5.246, 5.036, 10.218], [0.552, 8.433, 0.799]]}}, "run_times": ["melt and quench on the learned potential PET-MAD-S 1.6 (with VASP's single points, to correct its pressure), 6 runs (98 to 103 atoms): 5,519 to 7,596 s each on 4 vCPUs (AMD EPYC).", "r²SCAN+rVV10 relaxation in VASP, 6 runs (98 to 103 atoms): 243 to 568 s each on 16 vCPUs (AMD EPYC, Intel Xeon).", "r²SCAN response to a field in VASP, 4 runs (98 to 103 atoms): 1,656 to 1,847 s each on 16 vCPUs (AMD EPYC).", "r²SCAN+rVV10 force constants in VASP, 4 runs (98 to 103 atoms): 664 to 1,058 s each on 16 vCPUs (AMD EPYC).", "r²SCAN+rVV10 elastic constants in VASP, 6 runs (98 to 103 atoms): 744 to 1,427 s each on 16 vCPUs (AMD EPYC, Intel Xeon).", "HSE06 levels in VASP, 4 runs (98 to 103 atoms): 150 to 257 s each on 16 vCPUs (AMD EPYC, Intel Xeon).", "r²SCAN optical spectrum in VASP, 4 runs (98 to 103 atoms): 389 to 774 s each on 16 vCPUs (AMD EPYC, Intel Xeon)."]}